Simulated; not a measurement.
{"formula": "ThPtSi", "space_group": "I4_1md", "property": "electric field gradients and quadrupole couplings", "method": {"name": "r²SCAN", "program": "dft", "known_error": "These runs use's own PAW data, which differ from the ground state's."}, "notes": ["The gradients are for atoms at rest. Vzz is the tensor's principal value of largest size. A coupling is the size of eQVzz/h, for the isotope's tabulated quadrupole moment Q (Stone, IAEA, INDC(NDS)-0833, 2021).", "Spin–orbit coupling is left out, which can move the gradients at and beside Th and Pt. In our tests it moved some heavy elements' by next to nothing, and Bi's in Bi₂Se₃ by over half.", "We haven't compared a gradient at Th and Pt with measurement, so the known error doesn't cover it."], "caution": "Some of these results are doubtful; see the notes after them.", "values": {"sites": {"Th": {"Vzz_1e21_V_per_m2": -8.23, "asymmetry": 0.45, "isotope": "229Th", "quadrupole_coupling_size_MHz": 619, "highest_NQR_line_MHz": 179}, "Pt": {"Vzz_1e21_V_per_m2": 43.5, "asymmetry": 0.08, "Vzz_axis": "at right angles to c"}, "Si": {"Vzz_1e21_V_per_m2": 0.8, "asymmetry": 0.74}}}, "structure": {"cell": {"a": 4.172, "c": 14.723}, "sites": [["Th", "4a", 0, 0, 0], ["Pt", "4a", 0, 0, 0.414], ["Si", "4a", 0, 0, 0.5808]], "relaxed_in": "r²SCAN", "starting_structure": "a calculated one from the Materials Project"}, "ground_state": {"method": "r²SCAN", "program": "dft", "energy_above_hull_meV_per_atom": 0, "magnetic_order": "none"}, "notes_on_the_results": {"notes": ["Among the atoms of Pt, Vzz lies along 2 different directions.", "By Löwdin's projections in the DFT code, Pt's d orbitals hold 8.89 electrons, and dxy + dx²−y² − (dxz + dyz)/2 − dz² is −0.07, with z along the axis of Vzz. These counts move charge from anions to cations, so they compare only between sites with like neighbours, and to about 0.03 electron. A positive imbalance makes Vzz more positive, but uneven p orbitals, which aren't counted, often outweigh it.", "The gradient at Pt is what is left of large parts that cancel.", "At Th and Si, a coarser mesh of k-points may change the gradient by up to a quarter, or by 0.04 × 10²¹ V/m² where it is small."]}, "run_times": {"this_property": ["r²SCAN single point with electric field gradients (6 atoms, 3,087 k-points): 53 s on 4 vCPUs (Intel Xeon).", "r²SCAN single point with electric field gradients on a coarser k-mesh as a check (6 atoms, 1,728 k-points): 36 s on 4 vCPUs (Intel Xeon).", "r²SCAN single point (6 atoms, 800 k-points): 10 s on 4 vCPUs (AMD EPYC).", "Together these used 6.6 vCPU-minutes."]}}